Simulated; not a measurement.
{"formula": "CdSe", "space_group": "P6_3mc", "property": "point defect", "of": {"defect": "Cd on Se's site", "site": ["Se", "2b", "1/3", "2/3", 0.4379]}, "method": {"name": "r²SCAN+rVV10 supercell at one k-point, searched from several starting structures in PBEsol, corrected for its size, and set against HSE06's band edges", "program": "VASP 6.6.1, with our DFT code for the band edges and the permittivity, and pydefect 0.10.1 for the correction", "known_error": "This sort of defect wasn't checked systematically, but donors' levels deeper than 0.1 eV were 0.4 eV from measured ones on average, and anion vacancies' 0.6 eV; formation energies were 0.5 eV off for Schottky and Frenkel pairs, nearly all in halides, and a like calculation of neutral oxygen vacancies was 0.8 eV off."}, "notes": ["Charges from +2 to −4 were calculated, in a supercell of 56 atoms whose images lie 11.4 Å apart. There, at one mean-value k-point, away from Γ, VASP relaxed 20 defect structures with PBEsol, and then, with r²SCAN+rVV10, the best at each charge that the defect held. A relaxation stops, often at its first step in the second functional, once it is predicted to gain under 4 meV more in the first or 8 meV in the second, and that gain is counted. One that runs out of steps may have up to 50 meV left. The size correction (after Kumagai and Oba) uses a static permittivity of 9.7 to 9.9 by axis. Of two sites it is on the one that is lowest at a charge of −4, by 0.08 eV in PBEsol. Its other charges were started only there, and on another site its levels may differ.", "Only the nearest neighbours are listed, so longer bonds may be left out.", "The remaining notes are on the crystal's structure and ground state.", "A crystal with this formula and space group has been made, but this one began from another, predicted structure, and needn't have the same arrangement of atoms."], "caution": "Some of these results are doubtful; see the notes after them.", "values": {"host_band_gap_eV": 1.55, "stable_charges": [2, 0], "further_charges_may_be_stable": true, "transition_levels": [{"charges": "+2/0", "above_valence_band_eV": 1.26, "below_conduction_band_eV": 0.29}], "formation_energy_with_fermi_level_at_valence_band_top_eV": {"+2": -0.23, "0": 2.29, "-1": 4.38}, "formation_energy_with_fermi_level_in_mid_gap_eV": 1.33, "growth_for_these_energies": {"favours_the_defect": "most", "chemical_potentials_from_elements_at_0_K_eV": {"Cd": 0.0, "Se": -1.45}, "in_equilibrium_with": ["elemental Cd"]}, "opposite_growth": {"chemical_potentials_from_elements_at_0_K_eV": {"Cd": -1.45, "Se": 0.0}, "in_equilibrium_with": ["elemental Se"], "adds_to_formation_energy_eV": 2.9}}, "structure": {"cell": {"a": 4.316, "c": 14.081}, "sites": [["Cd", "2a", 0, 0, 0], ["Cd", "2b", "1/3", "2/3", 0.2501], ["Se", "2a", 0, 0, 0.1877], ["Se", "2b", "1/3", "2/3", 0.4379]], "relaxed_in": "r²SCAN+rVV10", "starting_structure": "a calculated one from the Open Quantum Materials Database"}, "ground_state": {"method": "r²SCAN+rVV10", "program": "our DFT code", "energy_above_hull_meV_per_atom": 0, "magnetic_order": "none"}, "notes_on_the_results": {"notes": ["Aligned by the mean electrostatic potential, HSE06's valence-band top lies 0.27 eV below r²SCAN+rVV10's, and its conduction-band bottom 0.24 eV above r²SCAN+rVV10's, whose gap is 1.04 eV with the supercell's settings. Unless it is said below, a deep level stays put while those edges move, so its depth changes by that edge's shift.", "The level (+2/0) is where those two charges cross, but the charge +1 may be stable between them, since the search for a trapped electron found only one that has at most a quarter of its orbital on any one atom, and whose depth this method can't give. Such a carrier can still be a small polaron that one atom shares with its neighbours. By r²SCAN or r²SCAN+rVV10, with the self-interaction taken out, most that we examined had over two thirds of their orbital on seven atoms. The charge of 0 may not be stable at all, since the state at a charge of +1 may lie lower.", "At a charge of 0, it has 4 Cd at 2.74 to 2.81 Å, where Se had 4 Cd at 2.64 Å, and lies 0.3 Å off the site, and 2 Cd atoms have moved 0.8 to 0.9 Å off their sites. At a charge of +2, it has 4 Cd at 3.10 to 3.13 Å, where Se had 4 Cd at 2.64 Å.", "These further numbers aren't settled. A state at a charge of +1 isn't counted, since a carrier might trap itself more deeply. If it is counted, then by r²SCAN+rVV10's own states, at +2, +1, 0, −1 and −2, the metastable (+2/+1) lies 0.26 eV below the conduction-band bottom. At a charge of +1 the search for a trapped electron found one that is bound by 0.35 eV, but only 19% of it lies on its leading atom. The distortion that traps the electron costs 0.43 eV, so that its light would peak at 0.77 eV.", "These numbers aren't settled, and are only for information. With the Fermi level at the valence-band top, the formation energy came out at 6.61 eV at a charge of −2.", "With the Fermi level less than 0.11 eV above the valence-band top its energy is below zero, so it would form until it had pushed the Fermi level back.", "The remaining notes are on the crystal's structure and ground state.", "At its size, the gap in r²SCAN+rVV10 is typically 20 to 40% too narrow, by our tests, and can be under half the real one."]}, "run_times": {"this_property": ["Our DFT code, r²SCAN single point, 2 runs (8 atoms): 8 s (54 k-points) and 14 s (243 k-points) on 4 vCPUs (AMD EPYC).", "Our DFT code, r²SCAN single point with band energies, 3 runs (8 atoms): from 9 s (54 k-points, bands at 3 k-points) to 13 s (54 k-points, bands at 46 k-points) on 4 vCPUs (AMD EPYC), summing to 34 s.", "Our DFT code, HSE06 single point (8 atoms, 98 k-points): 45 s on 16 vCPUs (AMD EPYC).", "Our DFT code, r²SCAN DFPT Γ-point phonons, permittivity and Born charges with their ground state (8 atoms, 147 k-points, 400-point k-mesh for the density and further k-points of its own for the field's response): 86 s on 16 vCPUs (AMD EPYC).", "pydefect, finite-size charge corrections, 28 runs: 2 to 4 s each on 4 vCPUs, summing to 67 s.", "Its runs, timed or not, include those on the perfect crystal, and any on an element, but not those behind its hull of competing phases."]}}